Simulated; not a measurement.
{"formula": "C5H5AgO4", "space_group": "C2/c", "property": "refractive index and optical absorption", "method": {"name": "r²SCAN+rVV10 by independent particles, moved to HSE06's gap, without excitons, local fields, phonons or spin–orbit coupling", "program": "dft", "known_error": "In our tests on 54 crystals with direct gaps over 1.2 eV, it missed the refractive index measured below the gap by 3% on average, while Abbe numbers were about a quarter too high, and absorption near the edge was often only half the measured."}, "notes": ["Local fields would lower the index and the absorption most for light polarised perpendicular to its layers. In our tests on four layered semiconductors, that index less the one within the layers was 0.2 to 0.6 too high, so a large birefringence may be half the real one, and a small one many times too small or of the wrong sign.", "Coordinates of k are in the reciprocal axes of the conventional cell.", "The remaining notes are on the crystal's structure and ground state.", "r²SCAN+rVV10 puts Cu's and Ag's filled d levels too high, so such a compound's gap is typically 0.6 to 1.1 eV too narrow, and can close."], "structure": {"cell": {"a": 23.092, "b": 5.409, "c": 9.851, "beta": 104.58}, "sites": [["Ag", "8f", 0.0186, 0.2044, 0.4427], ["H", "8f", 0.0821, 0.4076, 0.2383], ["H", "8f", 0.1651, 0.4587, 0.982], ["H", "8f", 0.1878, 0.39, 0.3436], ["H", "8f", 0.1946, 0.06, 0.9118], ["H", "8f", 0.2444, 0.2377, 0.8403], ["C", "8f", 0.065, 0.2557, 0.8433], ["C", "8f", 0.1038, 0.4169, 0.7744], ["C", "8f", 0.1667, 0.4443, 0.8728], ["C", "8f", 0.1622, 0.1384, 0.6954], ["C", "8f", 0.1976, 0.2103, 0.8399], ["O", "8f", 0.0361, 0.3662, 0.9186], ["O", "8f", 0.0667, 0.0276, 0.8245], ["O", "8f", 0.1137, 0.2879, 0.654], ["O", "8f", 0.1723, -0.0216, 0.6194]], "relaxed_in": "r²SCAN+rVV10", "starting_structure": "a measured one from the Crystallography Open Database"}, "values": {"refractive_index_at_long_wavelengths": 1.68, "electronic_permittivity": 2.81, "refractive_index_at_589_nm": 1.7, "refractive_index_at_589_nm_by_polarisation": {"at 51° from a": 1.62, "at 36° from c": 1.73, "along b": 1.75}, "birefringence_at_long_wavelengths": 0.122, "birefringence_at_589_nm": 0.132, "abbe_number": 44, "onset_of_direct_absorption_at_1_per_μm_eV": 4.92, "onset_above_band_gap_eV": 0.53, "onset_of_direct_absorption_at_10_per_μm_eV": 5.0, "direct_absorption_at_589_nm_per_μm": 0, "efficiency_of_an_ideal_solar_cell_0.5_μm_thick_by_direct_absorption_percent": 0.0}, "ground_state": {"method": "r²SCAN+rVV10", "program": "dft", "energy_above_hull_meV_per_atom": 204, "magnetic_order": "none"}, "notes_on_the_results": {"notes": ["Every transition is moved up by 1.32 eV, which makes the least direct gap 4.88 eV, as in HSE06. The band gap in HSE06 is 4.39 eV, and without phonons nothing is absorbed between the two.", "The transition across r²SCAN+rVV10's least direct gap, at a point near k = (0.04, 0.52, −0.03), is weak: its Kane energy 2|p|²/m is 0.04 eV, as a mean over polarisations. That is summed over the 2 transitions within about 0.03 eV of the lowest. The first transition at that point whose mean Kane energy is 1 eV or more lies 2.48 eV higher.", "Some polarisation reaches 1 per μm at 4.90 eV, and at 5.56 eV all of them do, a spread of 0.66 eV. The first polarisation lies along b and the last at 45° from a, 90° apart.", "Up to 12 eV, the mean ε₂, smoothed by 0.1 eV, has peaks of 0.62 at 5.1 eV, 2.1 at 7.4 eV, 2.2 at 8.5 eV and 2.1 at 9.2 eV.", "The onsets share the error of HSE06's gap. In our tests on crystals other than halides to which it gave 4 to 6 eV, HSE06 missed 14 measured band gaps by 0.4 eV on average, nearly always too narrow, and 28 edges of absorption by as much, either way.", "The remaining notes are on the crystal's structure and ground state.", "Its volume ends 7% smaller than in the measured structure from which it began. The calculation leaves out thermal and zero-point expansion."]}, "run_times": {"this_property": ["HSE06 single point with band energies (60 atoms, 10 k-points, bands at 6 k-points): 44 s on 16 vCPUs (AMD EPYC).", "r²SCAN+rVV10 single point with independent-particle optics (60 atoms, 36 k-points, 281 bands, k·p interpolation between the k-points): 54 s on 16 vCPUs (AMD EPYC).", "r²SCAN+rVV10 single point with independent-particle optics (60 atoms, 36 k-points, 1 k-point for the optics, 91 empty bands): 37 s on 16 vCPUs (AMD EPYC).", "Together these used 36 vCPU-minutes."]}}